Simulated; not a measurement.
{"formula": "Mg5Ag2Ga", "space_group": "Pbam", "property": "optical response and colour of a metal", "method": {"name": "r²SCAN", "program": "dft", "known_error": "In our tests on 21 metals, its reflectance near 633 nm missed the measured one by 4 percentage points in the median, but by 19 to 28 in copper, TiN and AuAl₂, and in an earlier test by 38 in VN."}, "notes": ["The spectrum is that of independent particles, without local fields or spin–orbit coupling. The free electrons' damping isn't calculated, but taken as 0.1 eV. The transitions between bands are smeared by 0.1 eV, and their lifetimes, which would smooth peaks and dips, are left out.", "A reflectance is a flat surface's at normal incidence, and the colour is that of its mirror reflection in daylight. They and ε are means over polarisations. The film is free-standing and has that mean ε, and the sunlight is AM1.5G. The sphere is far smaller than the wavelength, and a value for a range is a mean over photon energy.", "r²SCAN puts the filled d bands of Ag too high, so any transitions from them begin too low, in a true metal by some tenths of an eV.", "The lowest plasmon is taken as the first energy at which ε₁ rises through zero with an ε₂ under 2, or under 5 if that zero is sharp. The strongest peak of energy loss can lie far higher. Over 8 eV ε₁ often grazes zero, so the plasmon can be many eV wide, and another zero could have counted. Its energy hasn't been tested against measurement."], "values": {"unscreened_plasma_energy_of_free_electrons_eV": 5.11, "least_unscreened_plasma_energy_over_polarisations_eV": 4.83, "polarisation_of_plasmon_and_onset": "none, as they are those of the mean ε", "lowest_plasmon_eV": 11.05, "interband_onset_eV": null, "reflectance_percent": {"450 nm": 80, "550 nm": 81, "633 nm": 80, "650 nm": 80}, "permittivity_at_633_nm": {"ε1": -27, "ε2": 21}, "interband_ε2": {"0.5 eV": 128, "0.75 eV": 101, "1 eV": 76, "1.25 eV": 54, "1.5 eV": 39, "2 eV": 20, "3 eV": 6.6, "5 eV": 1.5}, "plasmonic_quality_−ε1/ε2_at_633_nm": 1.3, "colour_CIELAB": {"L*": 92, "a*": 0, "b*": 0, "C*": 0}, "sunlight_absorbed_by_an_opaque_piece_percent": 20, "daylight_through_a_10_nm_film_percent": 18, "width_of_hyperbolic_range_eV": 0.0, "absorption_of_a_small_sphere_in_water_um2_per_um3": {"400 to 700 nm": 8.6, "700 to 1350 nm": 2.1}, "mean_interband_ε2_from_800_to_2500_nm": 77}, "structure": {"cell": {"a": 5.919, "b": 11.357, "c": 4.548}, "sites": [["Mg", "2a", 0, 0, 0], ["Mg", "4g", 0.121, 0.2648, 0], ["Mg", "4h", 0.1638, 0.6113, 0.5], ["Ag", "4h", 0.141, 0.866, 0.5], ["Ga", "2c", 0, 0.5, 0]], "relaxed_in": "r²SCAN", "starting_structure": "a calculated one from the Alexandria database"}, "ground_state": {"method": "r²SCAN", "program": "dft", "energy_above_hull_meV_per_atom": 29, "magnetic_order": "none"}, "notes_on_the_results": {"notes": ["The free electrons' plasma energy is 5.11 eV (5.2 along a, 4.8 along b and 5.3 along c). With the transitions between bands, the lowest plasmon lies at 11.05 eV, where the mean ε₁ rises through zero and ε₂, with the free electrons' part, is 0.64.", "The mean ε₂ of the transitions between bands is already over 1 at 0.3 eV, the lowest energy that is looked at, so no onset is given. A clear window, in which it stays under 1 just above the plasmon, is looked for only where the plasmon lies under 5 eV.", "At 633 nm, depending on the polarisation, it reflects 82% along a, 82% along b and 76% along c, a contrast of 6 points.", "The absorption of a small sphere of it in water has no strong, clear peak between 0.5 and 5 eV, but rises to 310 μm² per μm³ by 5 eV. The sphere's plasmon needs ε₁ near −3.5 and a small ε₂."]}, "run_times": {"this_property": ["r²SCAN single point with independent-particle optics (16 atoms, 210 k-points, 105-point k-mesh for the optics, 192 bands, k·p interpolation between the k-points): 63 s on 16 vCPUs (AMD EPYC)."]}}